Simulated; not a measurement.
{"defect": "a dangling bond on Ge, backed by three Ge", "passivant": "OH", "place": "0.4 Å into the Ge from interface 1, the upper (001) face of Ge under HfO₂", "stack": "HfO₂ on Ge(001)", "series": ["one dangling bond's passivants (at H94, a dangling bond on Ge, backed by three Ge) in a stack of HfO₂ on Ge(001), by the passivant", "OH on the dangling bonds in a stack of HfO₂ on Ge(001)"], "model": "The clean cell has 215 atoms and is 11.4 × 11.4 Å in the plane. It repeats 15 Å of Ge and 13 Å of amorphous HfO₂, with no vacuum. The cell is a periodic stack of 15 Å of Ge(001), at its own r²SCAN lattice in the plane, and 13 Å of amorphous HfO₂, of about 10.0 g/cm³. The channel's two faces have 24 Ge–O and 4 Ge–H bonds, and 2 Ge–Ge between their own atoms. The film has just enough oxygen to close every shell. The learned potentials NEP89 and PET-MAD melted the film and cooled it over about 160 ps, with restraints that kept the faces' chosen bonds, the layers and a small dipole, and kept it from crystallising. It was chosen from several such quenches for a clean gap and a weak field in the channel, in r²SCAN. r²SCAN made and undid 12 defects in it, to let it settle, and relaxed its atoms and its period. A real interface has many local structures, and this is only one model.", "method": "Plane-wave PAW DFT in our DFT code, with waves that fade out about a cutoff of 510 eV and end at 561, the one k-point (¼, ¼, ¼) and 0.01 eV of Gaussian smearing. The meta-GGA r²SCAN and the screened hybrid HSE06 each relaxed all the atoms, at a fixed lattice. The learned potential PET-MAD, which knows no charge, relaxed 10 starts of the bare defect and 52 with the passivant, and proposed their forms. Rough neutral single points, and then the relaxed states' orbitals, suggested which charges could be stable with the Fermi level between about -1.6 and 2.5 eV on HSE06's scale below. No charge past ±4 was tried, nor past ±2 in a cell that differs from the clean one only by an O atom or an added H. r²SCAN relaxed the likeliest forms, and any that were built by rule, with the charge +1, 0 or −1 when bare and 0 with the passivant. In each charge that the passivated one held, it also relaxed any new form among the lowest two that another learned potential found from those forms and 32 or more distortions. For the passivated defect that search had two rounds, whose starts and forms are counted together, repeats included. The second had more and other distortions, and handed up to twice as many forms to r²SCAN. HSE06 relaxed the lowest of them, and further starts. Each charge's lowest state was then solved again with a free spin and a search for lower electronic states. A charge counts only if it stays at the defect, and its periodic images are removed by this study's own solution of Komsa and Pasquarello's model for layered dielectrics. The single points are only of the charges that HSE06 holds. So small a cell can't show a shallow level. A layer's band edges are calculated apart, in the same functional on a k-mesh, and lined up by the potential at its inner atoms. They are the bulk material's, and lack a thin layer's confinement, though a monolayer's are those of the lone sheet. A crystal's have r²SCAN's shift from spin–orbit coupling, which nothing else has, and a glass's lie in the tails of its bands. No energy has vibrations or temperature.", "known_errors": "Against 10 measured activation energies of H₂'s reaction with dangling bonds and of the H's loss, with zero-point terms, HSE06 was 0.35 eV off on average (16% of their size). That missed our marks, but beat predicting no change between like cases. The others' mean misses were: HISS 0.36 eV (17%), r²SCAN 0.39 eV (18%). At the Si and Ge of a channel, its barriers counted from H₂ in the gas were on average 0.33 eV too low (21%), and its energies to free an H atom 0.48 eV too high (18%). Some of the measured barriers count from H₂ dissolved in the oxide, which could move that first error by 0.1 eV (6%) either way. Those are all in Si, SiGe, SiC or SiO₂, and no other material's, passivant's or step's energy was checked. r²SCAN's anharmonic X–H stretches were on average 2.6% from 12 measured ones, some of them on free surfaces. That failed our check, as it did no better between like cases than predicting no change. Against 10 measured levels of dangling bonds at Si and SiC under SiO₂, HSE06 was 0.58 eV off on average (28% of the gap). That failed our check, as it did no better between like cases than predicting no change. On Si its +1/0 levels were on average 0.31 eV too low (28%), and its 0/−1 levels 0.13 eV too high (12%). On SiC those of a C adatom over a second-layer C, which may not be the measured centre, were 2.01 eV too high (62%). Against 46 measured levels of main-group defects in bulk crystals, placed in the middle of such stacks' channels, HSE06 gave a value for 43, and was 0.13 eV off on average (7% of the gap). That missed our marks, but beat predicting no change between like cases. Against 24 measured levels of transition metals placed likewise, HSE06 was 0.18 eV off on average (13% of the gap). That passed our check. Against 9 measured levels in insulators, which are less surely assigned, HSE06 gave a value for 7, and was 0.54 eV off on average (8% of the insulator's calculated gap), mostly too low. That missed our marks, but beat predicting no change between like cases. Against 36 measured valence offsets at insulators, HSE06 was 0.73 eV off on average (36% of their size), mostly too low. That missed our marks, but beat predicting no change between like cases. HSE06's isotropic hyperfine couplings were a median of 22% from 9 measured ones. That missed our marks, but beat predicting no change between like cases. This stack's HSE06 barrier for holes from Ge into amorphous HfO₂, as a mean over its interfaces, is 0.86 eV (32%) under the median of 6 laboratories' measurements, which span 0.6 eV. This stack's HSE06 barrier for electrons from Ge into amorphous HfO₂, as a mean over its interfaces, is 1.05 eV (53%) over the median of 3 laboratories' measurements. A 4×4 k-mesh moved r²SCAN's formation energies of seven defects by up to 0.03 eV (about 1%) in a stack on Si that is 12 Å wide, and a Si vacancy's by 0.18 eV (about 5%) in one of 11 Å. The search for forms had one round unless the method says two, and it can miss a lower one, above all in a glass. After one round, a harder search put some charge over 0.1 eV lower in r²SCAN in 18 of 70 random defects, by 0.55 eV on average (19% of those formation energies) and up to 1.3. After two, a third round did so in 8 of 50 others, by 0.47 eV on average (23% of those formation energies) and up to 1.0. A state with fewer than two unpaired electrons had our DFT code's light search for lower electronic states, and its standard one lowered none of 180 such states. In 139 defects, VASP's r²SCAN levels on the same structures differed by 0.02 eV on average (0.8% of the first layer's HSE06 gap). In 73 cases drawn at random, a wider search from another seed found a passivated form over 0.1 eV lower in r²SCAN for 21, by up to 3.44 eV (74% of its binding energy). In 69 cases, VASP's r²SCAN binding energy on the same structures differed by 0.03 eV on average (0.5%).", "notes": ["The stack was built round an H atom at this site, so a larger passivant may have less room than one that was there as the insulator grew.", "In each charge the search preferred forms in which the passivant stays as a cap on that atom. One with other bonds can be lower.", "In HSE06 the passivant isn't only a cap, as it also bonds to other atoms: in charge 0, Hf203. Such a charge's energies aren't those of one bond.", "Bare: In r²SCAN charge +1 lies 1.03 eV lower, by its relaxation alone, once the defect has moved to a site nearby, which isn't counted here.", "Bare: In charge −1 the atoms ended in different forms in HSE06 and r²SCAN, so part of their difference is one of structure.", "Bare: At a level outside the gap of Ge, one of the two charges would in time give its carrier to those bands. It stays at the defect here, since this thin cell's gap is wider or its own atoms hold it.", "With the passivant: No other charge was run, as no form had an orbital at the defect that could take one in that range. This cell can't show a shallow level.", "With the passivant: The defect may have further levels in its own layer's wider gap, since a charge whose orbital lies in the bands of Ge can't be kept on it here."], "conventions": "Edges, levels and orbitals count from each functional's own valence edge of Ge, where that layer comes nearest to the bare defect. A built-in field makes that edge vary with depth, which moves any energy that changes the charge. A binding energy is what it takes to remove the passivant, and a reaction energy is negative where passivation gives energy off. An energy at an edge or at mid-gap has the Fermi level there in Ge, and each defect in its lowest held charge. Atoms keep their numbers in the clean stack, added ones follow those, and z runs across the layers. Each near atom is at its periodic image nearest the defect, so a bond may cross the cell's edge. An IAO charge is an atom's charge in our DFT code's intrinsic atomic orbitals.", "band_edges_eV": {"HSE06": {"Ge": {"valence": 0.0, "conduction": 0.67}, "amorphous HfO₂": {"valence": -1.88, "conduction": 3.67}}, "HISS": {"Ge": {"valence": 0.0, "conduction": 0.93}, "amorphous HfO₂": {"valence": -2.2, "conduction": 4.16}}, "TASK": {"Ge": {"valence": 0.0, "conduction": 0.73}, "amorphous HfO₂": {"valence": -1.46, "conduction": 3.86}}, "r²SCAN": {"Ge": {"valence": 0.0, "conduction": 0.26}, "amorphous HfO₂": {"valence": -1.35, "conduction": 3.1}}, "G₀W₀ from HSE06, in the bulk crystal, on HSE06's scale, with no like correction to the defect's levels": {"known_error": "G₀W₀'s edges aren't shown to be better than the hybrids'.", "Ge": {"valence": -0.51, "conduction": 0.27}}}, "binding_energy_eV": {"against a free OH radical": {"with both in charge 0": {"HSE06": 3.31, "HISS": 3.4, "r²SCAN": 3.48}, "at the valence edge": {"HSE06": 3.31, "HISS": 3.4, "r²SCAN": 3.4}, "at mid-gap": {"HSE06": 3.05, "HISS": 3.29, "r²SCAN": 3.27}, "at the conduction edge": {"HSE06": 2.72, "HISS": 2.82, "r²SCAN": 3.13}}}, "reaction_energy_at_mid-gap_eV": {"exchanging atoms with O₂ molecules and H₂ molecules": {"HSE06": -2.66, "HISS": -3.06, "r²SCAN": -2.82}, "from H₂O, giving off 1/2 H₂": {"HSE06": -0.05, "HISS": -0.3, "r²SCAN": -0.33}}, "effect on the gap of Ge": {"bare, it has a deep level in the gap; with the passivant, it is neutral across the gap": ["HSE06", "HISS"], "bare, it has the charge −1 across the gap, as a fixed charge or an ionised acceptor; with the passivant, it is neutral across the gap": ["r²SCAN"]}, "lowest_held_charges_as_the_Fermi_level_rises_through_that_gap": {"bare": {"HSE06": ["0", "−1"], "HISS": ["0", "−1"], "TASK": ["0", "−1"], "r²SCAN": ["−1"]}, "passivated": {"HSE06": ["0"], "HISS": ["0"], "r²SCAN": ["0"]}}, "charge_transition_levels_eV": {"bare": {"+1/0": {"HSE06": -0.27, "HISS": -0.1, "TASK": -0.35, "r²SCAN": -0.53}, "0/−1": {"HSE06": 0.08, "HISS": 0.35, "TASK": 0.07, "r²SCAN": -0.08}}, "passivated": "No deep level was found."}, "agreement_of_the_functionals": {"spread_of_the_binding_energy_at_mid-gap": "0.24 eV, or 8% of HSE06's binding energy", "all_give_the_reaction_with_the_elements_one_sign": true, "all_give_one_effect_on_the_gap": false}, "bare_at_mid-gap_in_HSE06": [{"charge": "−1", "net_spin_moment_mu_B": 0, "atoms": [{"atom": "Ge83", "bonds_angstrom": {"Ge80": 2.498, "Ge73": 2.507, "Ge86": 2.54}, "bond_angles_degrees": [94.1, 97.2, 98.4], "iao_charge": -0.04, "iao_charge_in_the_clean_stack": 0.07}, {"atom": "O111", "bonds_angstrom": {"Hf129": 1.991, "Hf142": 2.054}, "bond_angles_degrees": [159.3], "iao_charge": -0.79, "iao_charge_in_the_clean_stack": -0.79}, {"atom": "Hf160", "bonds_angstrom": {"O176": 1.996, "O183": 2.012, "O208": 2.033, "O156": 2.069, "O207": 2.27, "O184": 2.302}, "iao_charge": 1.55, "iao_charge_in_the_clean_stack": 1.55}, {"atom": "Hf119", "bonds_angstrom": {"O159": 2.016, "O195": 2.026, "O204": 2.064, "O148": 2.119, "O151": 2.234, "O190": 2.252}, "iao_charge": 1.55, "iao_charge_in_the_clean_stack": 1.56}, {"atom": "O125", "bonds_angstrom": {"Hf122": 2.066, "Hf153": 2.153, "Hf166": 2.346, "Hf202": 2.774}, "bond_angles_degrees": [81.3, 84.4, 100.4, 105.4, 124.0, 154.2], "iao_charge": -0.79, "iao_charge_in_the_clean_stack": -0.79}, {"atom": "O192", "bonds_angstrom": {"Hf153": 1.925, "Hf123": 1.997}, "bond_angles_degrees": [130.5], "iao_charge": -0.74, "iao_charge_in_the_clean_stack": -0.8}, {"atom": "Hf153", "bonds_angstrom": {"O192": 1.925, "O156": 2.096, "O178": 2.147, "O125": 2.153, "O173": 2.235, "O204": 2.43, "O158": 2.447}, "iao_charge": 1.54, "iao_charge_in_the_clean_stack": 1.56}, {"atom": "O198", "bonds_angstrom": {"Hf189": 2.018, "Hf202": 2.036, "Hf131": 2.276}, "bond_angles_degrees": [92.4, 104.3, 146.7], "iao_charge": -0.76, "iao_charge_in_the_clean_stack": -0.77}], "new_bonds_angstrom": {"O103–Hf199": 2.64, "Hf119–O148": 2.12, "Hf131–O198": 2.28}, "broken_bonds_angstrom": {"O111–Hf160": 3.09, "Hf119–O125": 2.98, "Hf119–O192": 3.19, "Hf153–O198": 2.97, "O176–Hf199": 2.97}, "largest_move_of_a_host_atom_angstrom": {"within 5 Å": 0.49, "beyond": 0.71}, "included_correction_for_periodic_images_eV": 0.01}], "passivated_in_HSE06": [{"charge": "0", "net_spin_moment_mu_B": 0, "atoms": [{"atom": "O216", "bonds_angstrom": {"H217": 1.019, "Ge83": 1.801, "Hf203": 2.344}, "bond_angles_degrees": [78.8, 112.9, 149.7], "iao_charge": -0.76}, {"atom": "H217", "bonds_angstrom": {"O216": 1.019}, "iao_charge": 0.37}, {"atom": "Ge83", "bonds_angstrom": {"O216": 1.801, "Ge80": 2.415, "Ge73": 2.417, "Ge86": 2.583}, "bond_angles_degrees": [95.0, 100.5, 101.1, 105.5, 118.4, 138.1], "iao_charge": 0.48, "iao_charge_in_the_clean_stack": 0.07}, {"atom": "O93", "bonds_angstrom": {"Ge82": 1.706, "Hf214": 2.08}, "bond_angles_degrees": [145.5], "iao_charge": -0.8, "iao_charge_in_the_clean_stack": -0.8}, {"atom": "Hf137", "bonds_angstrom": {"O167": 2.011, "O172": 2.014, "O115": 2.042, "O211": 2.048, "O186": 2.106, "O89": 2.538}, "iao_charge": 1.54, "iao_charge_in_the_clean_stack": 1.56}, {"atom": "Hf119", "bonds_angstrom": {"O159": 2.006, "O195": 2.03, "O204": 2.069, "O148": 2.104, "O151": 2.26, "O190": 2.279}, "iao_charge": 1.56, "iao_charge_in_the_clean_stack": 1.56}, {"atom": "O125", "bonds_angstrom": {"Hf122": 2.083, "Hf153": 2.156, "Hf166": 2.273}, "bond_angles_degrees": [101.6, 104.9, 153.2], "iao_charge": -0.78, "iao_charge_in_the_clean_stack": -0.79}, {"atom": "O192", "bonds_angstrom": {"Hf153": 1.927, "Hf123": 2.007}, "bond_angles_degrees": [129.0], "iao_charge": -0.75, "iao_charge_in_the_clean_stack": -0.8}], "new_bonds_angstrom": {"Ge83–O216": 1.8, "O103–Hf199": 2.59, "Hf119–O148": 2.1, "Hf131–O198": 2.31, "Hf162–O178": 2.74, "Hf166–O173": 2.48, "Hf203–O216": 2.34, "O216–H217": 1.02}, "broken_bonds_angstrom": {"O93–Hf137": 3.27, "Hf119–O125": 2.87, "Hf119–O192": 3.06, "Hf153–O198": 2.94, "O176–Hf199": 2.99}, "largest_move_of_a_host_atom_angstrom": {"within 5 Å": 0.6, "beyond": 0.62}, "included_correction_for_periodic_images_eV": 0.0, "near_atoms_angstrom": {"O216": [0.51, 0.13, 0.2], "H217": [-0.06, 0.86, 0.63], "Ge83": [-0.45, -0.99, -0.83], "O136": [-0.29, 1.68, 1.86], "Ge80": [-1.61, 0.76, -2.02], "O174": [0.12, -0.65, 2.73], "Hf203": [1.72, 0.54, 2.16], "Ge73": [1.31, -2.19, -1.98], "O120": [-2.94, -0.34, 1.5], "O181": [3.1, -0.5, 1.17], "O95": [2.46, 2.21, 1.09], "Hf205": [-1.65, 0.43, 3.05], "Ge86": [-2.18, -2.88, -0.51], "Ge88": [-3.24, 2.09, -0.66], "Ge84": [3.08, 2.45, -0.51], "O97": [-2.69, -3.24, 1.13], "Hf177": [0.18, 3.44, 2.81], "O116": [1.7, 1.99, 3.67], "Ge82": [2.62, -3.72, -0.55], "O211": [2.17, -3.01, 2.74], "Ge72": [-2.96, -0.65, -3.53], "O92": [-0.41, 4.51, 1.08], "O148": [-1.53, 2.3, 3.92], "O93": [3.72, -3.1, 0.6], "Hf214": [3.95, -1.88, 2.26], "Ge65": [-0.06, -3.6, -3.42], "O89": [1.54, -4.9, 0.37], "O172": [2.0, 4.34, 2.42], "O151": [-1.57, 4.56, 3.49], "Hf122": [-1.76, -4.74, 3.42], "O115": [0.35, -5.04, 3.49], "Hf137": [2.27, -5.05, 2.79], "O190": [0.47, 3.96, 4.85], "Hf119": [-1.67, 3.62, 5.55], "O195": [-3.6, 3.9, 4.98], "O159": [-2.07, 2.03, 6.7], "O186": [4.21, -5.67, 2.27], "O125": [-1.45, -4.87, 5.48], "O167": [2.71, -5.24, 4.75], "Hf166": [0.74, -5.42, 5.7], "O204": [-0.75, 4.64, 7.09], "Hf153": [-2.05, -4.63, 7.53], "O192": [-3.39, 5.34, 7.4], "Hf123": [-4.79, 4.81, 8.73]}}], "hydrogen's_vibrations_in_r²SCAN": {"charge": "0", "stretches_with_only_that_bond's_atoms_moving_per_cm": [{"bond": "O216–H217", "length_angstrom": 1.038, "with_H": {"harmonic": 2338}, "with_D": {"harmonic": 1702}}]}, "higher_forms_with_the_passivant": {"charge 0": {"HSE06": [{"eV_higher": 0.11, "net_spin_moment_mu_B": 0, "new_bonds_angstrom": {"Ge83–O216": 1.79, "O116–Hf188": 2.35, "Hf119–O148": 1.98, "Hf119–O164": 2.6, "Hf123–O178": 2.37, "Hf128–O192": 2.32, "Hf131–O198": 2.17, "O136–Hf145": 2.21, "O150–Hf197": 2.29, "Hf166–O173": 2.64, "Hf203–O210": 2.22, "Hf205–O216": 2.35, "O216–H217": 0.99}, "broken_bonds_angstrom": {"O95–Hf188": 3.45, "O102–Hf162": 2.9, "O111–Hf160": 3.18, "Hf119–O125": 3.35, "Hf119–O192": 3.4, "Hf128–O171": 3.2, "O136–Hf203": 4.22, "Hf145–O148": 3.19, "Hf153–O198": 3.26}}], "r²SCAN": [{"eV_higher": 0.03, "net_spin_moment_mu_B": 0, "new_bonds_angstrom": {"Ge83–O216": 1.8, "O95–Hf177": 2.81, "O116–Hf188": 2.35, "Hf119–O164": 2.61, "Hf123–O178": 2.34, "Hf128–O192": 2.34, "Hf131–O198": 2.19, "O136–Hf145": 2.22, "O150–Hf197": 2.3, "Hf166–O173": 2.61, "Hf203–O210": 2.22, "Hf205–O216": 2.34, "O216–H217": 0.99}, "broken_bonds_angstrom": {"O95–Hf188": 3.44, "O97–Hf122": 3.17, "O111–Hf160": 3.21, "Hf119–O125": 3.35, "Hf119–O192": 3.39, "Hf128–O171": 3.21, "O136–Hf203": 4.22, "Hf145–O148": 3.2, "Hf153–O198": 3.22}}, {"eV_higher": 0.08, "net_spin_moment_mu_B": 0, "new_bonds_angstrom": {"Ge83–O216": 1.81, "O103–Hf199": 2.57, "Hf131–O198": 2.32, "Hf162–O178": 2.67, "Hf166–O173": 2.43, "Hf203–O216": 2.31, "O216–H217": 1.02}, "broken_bonds_angstrom": {"O93–Hf137": 3.33, "O102–Hf162": 2.84, "Hf153–O198": 2.99, "O176–Hf199": 2.9}}, {"eV_higher": 0.27, "net_spin_moment_mu_B": 0, "new_bonds_angstrom": {"Ge83–O216": 1.78, "O103–Hf199": 2.55, "Hf131–O198": 2.36, "Hf162–O178": 2.7, "Hf166–O173": 2.46, "O216–H217": 0.99}, "broken_bonds_angstrom": {"O93–Hf137": 3.36, "Hf119–O192": 2.89, "Hf153–O198": 2.93, "O176–Hf199": 2.95}}]}}, "run_times": ["r²SCAN relaxation in our DFT code, 12 runs (214 to 215 atoms): 172 to 713 s each on 16 vCPUs (AMD EPYC, Intel Xeon).", "search of the defect's forms with the learned potential PET-MAD, 3 runs (214 to 216 atoms): 187 to 234 s each on 16 vCPUs (AMD EPYC, Intel Xeon).", "r²SCAN single point with a search for lower states in our DFT code, 4 runs (214 to 215 atoms): 225 to 448 s each on 32 vCPUs (AMD EPYC, Intel Xeon).", "r²SCAN rough single points on the proposed forms in our DFT code, 3 runs (214 to 216 atoms): 121 to 275 s each on 16 vCPUs (AMD EPYC, AMD EPYC 9755, Intel Xeon).", "HSE06 relaxation in our DFT code (215 atoms): 27 s on one H200.", "HSE06 single point with a search for lower states in our DFT code, 4 runs (214 to 215 atoms): 59 to 64 s each on one H200.", "HSE06 relaxation in our DFT code, 3 runs (214 atoms): 591 to 1,274 s each on 32 vCPUs (Intel Xeon).", "HISS single point with a search for lower states in our DFT code, 4 runs (214 to 215 atoms): 76 to 97 s each on one H200.", "TASK single point with a search for lower states in our DFT code, 4 runs (214 to 215 atoms): 187 to 608 s each on 32 vCPUs (AMD EPYC, Intel Xeon).", "r²SCAN relaxation in our DFT code, 6 runs (215 to 216 atoms): 14 to 22 s each on one H100.", "relaxations with a learned potential, and not DFT, 2 runs (216 atoms): 8 to 13 s each on one shared H100.", "r²SCAN single point with a search for lower states in our DFT code (216 atoms): 19 s on one H100.", "HSE06 relaxation in our DFT code, 2 runs (216 atoms): 24 to 26 s each on one H100.", "HSE06 single point with a search for lower states in our DFT code (216 atoms): 66 s on one H100.", "HISS single point with a search for lower states in our DFT code (216 atoms): 84 s on one H100.", "r²SCAN displacements of hydrogen in our DFT code (216 atoms): 897 s on 16 vCPUs (AMD EPYC 9755)."]}